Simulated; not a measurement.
{"series": "A metal's adatom takes a ligand from the terrace and desorbs (the metal and its face: Al on RuAl(110); the element that it takes: Cl; its other ligands, which are O atoms: 0; the atoms of that element on the cell's terrace: 1)", "what_changes": "the atoms of that element that it already has", "about": "These values are gathered from the members' own records, and the series may have further members that aren't given here. A pair of members is compared in the methods that have both. The methods disagree on it if two put it in opposite orders, each by more than any stated margin, and it's otherwise too close to tell if one is within that margin. Signs are counted likewise. A percentage is null where the mean size is within the margin. Agreement between methods doesn't show that they're right.", "quantities": [{"quantity": "the barrier to the ligand's uptake, from the lowest earlier minimum, in eV", "methods_and_checks": ["Plane-wave PAW DFT on slabs in the DFT code, with no zero-point terms. A learned potential proposed the structures, r²SCAN+rVV10 converged them, and any other method is a single point on those. This sort of step hasn't been checked against measurements. In a related check of 14 measured bonds of H, O, Cl and I atoms to metals, r²SCAN+rVV10 overbound by a mean 12% (28% in the four with a halogen), where RPBE erred by 5%. RPBE has no dispersion term, so can put a state that dispersion binds, as it does a large adsorbed molecule, far too high. The methods' agreement is therefore also counted without it. Each member's path starts from just one arrangement. So a difference of several tenths of an eV, or as much as a barrier itself, may only reflect the side from which the ligand comes, or a missed path."], "members": [{"member": "0", "note": "Its own record lists a doubt.", "r²SCAN+rVV10": 0.47, "rev-vdW-DF2": 0.42, "RPBE": 0.28}, {"member": "1", "note": "Its own record lists a doubt.", "r²SCAN+rVV10": 0.41, "rev-vdW-DF2": 0.4, "RPBE": 0.31}, {"member": "2", "note": "Its own record lists a doubt.", "r²SCAN+rVV10": 0.21, "rev-vdW-DF2": 0.25, "RPBE": 0.26}], "agreement": {"margin": 0.03, "all methods but RPBE": {"on_each_member's_sign": {"agree": 3, "disagree": 0}, "on_each_pair's_order": {"agree": 2, "disagree": 0, "too_close_to_tell": 1}}, "all methods": {"on_each_member's_sign": {"agree": 3, "disagree": 0}, "on_each_pair's_order": {"agree": 1, "disagree": 0, "too_close_to_tell": 2}}, "rev-vdW-DF2 against r²SCAN+rVV10": {"on_each_member's_sign": {"agree": 3, "disagree": 0}, "on_each_pair's_order": {"agree": 2, "disagree": 0, "too_close_to_tell": 1}, "mean_difference": -0.00667, "mean_absolute_difference_as_percent_of_the_mean_size": 9.2, "mean_absolute_difference_in_changes_between_members_as_percent_of_their_mean_size": 34.6}, "RPBE against r²SCAN+rVV10": {"on_each_member's_sign": {"agree": 3, "disagree": 0}, "on_each_pair's_order": {"agree": 1, "disagree": 0, "too_close_to_tell": 2}, "mean_difference": -0.08, "mean_absolute_difference_as_percent_of_the_mean_size": 31.2, "mean_absolute_difference_in_changes_between_members_as_percent_of_their_mean_size": 92.3}}}, {"quantity": "the reaction energy of the ligand's uptake, to the lowest adsorbed product found, in eV", "methods_and_checks": ["Plane-wave PAW DFT on slabs in the DFT code, with no zero-point terms. A learned potential proposed the structures, r²SCAN+rVV10 converged them, and any other method is a single point on those. This sort of step hasn't been checked against measurements. In a related check of 14 measured bonds of H, O, Cl and I atoms to metals, r²SCAN+rVV10 overbound by a mean 12% (28% in the four with a halogen), where RPBE erred by 5%. RPBE has no dispersion term, so can put a state that dispersion binds, as it does a large adsorbed molecule, far too high. The methods' agreement is therefore also counted without it."], "members": [{"member": "0", "note": "Its own record lists a doubt.", "r²SCAN+rVV10": -0.28, "rev-vdW-DF2": -0.23, "RPBE": -0.67}, {"member": "1", "note": "Its own record lists a doubt.", "r²SCAN+rVV10": 0.27, "rev-vdW-DF2": 0.27, "RPBE": 0.12}, {"member": "2", "note": "Its own record lists a doubt.", "r²SCAN+rVV10": 0.11, "rev-vdW-DF2": 0.14, "RPBE": 0.08}], "agreement": {"margin": 0.03, "all methods but RPBE": {"on_each_member's_sign": {"agree": 3, "disagree": 0}, "on_each_pair's_order": {"agree": 3, "disagree": 0}}, "all methods": {"on_each_member's_sign": {"agree": 3, "disagree": 0}, "on_each_pair's_order": {"agree": 3, "disagree": 0}}, "rev-vdW-DF2 against r²SCAN+rVV10": {"on_each_member's_sign": {"agree": 3, "disagree": 0}, "on_each_pair's_order": {"agree": 3, "disagree": 0}, "mean_difference": 0.0267, "mean_absolute_difference_as_percent_of_the_mean_size": 12.1, "mean_absolute_difference_in_changes_between_members_as_percent_of_their_mean_size": 9.1}, "RPBE against r²SCAN+rVV10": {"on_each_member's_sign": {"agree": 3, "disagree": 0}, "on_each_pair's_order": {"agree": 3, "disagree": 0}, "mean_difference": -0.19, "mean_absolute_difference_as_percent_of_the_mean_size": 86.4, "mean_absolute_difference_in_changes_between_members_as_percent_of_their_mean_size": 65.5}}}, {"quantity": "the desorption energy of the lowest adsorbed product found, in eV", "methods_and_checks": ["Plane-wave PAW DFT on slabs in the DFT code, with no zero-point terms. A learned potential proposed the structures, r²SCAN+rVV10 converged them, and any other method is a single point on those. This sort of step hasn't been checked against measurements. In a related check of 14 measured bonds of H, O, Cl and I atoms to metals, r²SCAN+rVV10 overbound by a mean 12% (28% in the four with a halogen), where RPBE erred by 5%. RPBE has no dispersion term, so can put a state that dispersion binds, as it does a large adsorbed molecule, far too high. The methods' agreement is therefore also counted without it."], "members": [{"member": "0", "note": "Its own record lists a doubt.", "r²SCAN+rVV10": 3.49, "rev-vdW-DF2": 2.99, "RPBE": 2.6}, {"member": "1", "note": "Its own record lists a doubt.", "r²SCAN+rVV10": 3.68, "rev-vdW-DF2": 3.41, "RPBE": 2.67}, {"member": "2", "note": "Its own record lists a doubt.", "r²SCAN+rVV10": 2.55, "rev-vdW-DF2": 2.26, "RPBE": 1.15}], "agreement": {"margin": 0.03, "all methods but RPBE": {"on_each_member's_sign": {"agree": 3, "disagree": 0}, "on_each_pair's_order": {"agree": 3, "disagree": 0}}, "all methods": {"on_each_member's_sign": {"agree": 3, "disagree": 0}, "on_each_pair's_order": {"agree": 3, "disagree": 0}}, "rev-vdW-DF2 against r²SCAN+rVV10": {"on_each_member's_sign": {"agree": 3, "disagree": 0}, "on_each_pair's_order": {"agree": 3, "disagree": 0}, "mean_difference": -0.353, "mean_absolute_difference_as_percent_of_the_mean_size": 10.9, "mean_absolute_difference_in_changes_between_members_as_percent_of_their_mean_size": 20.4}, "RPBE against r²SCAN+rVV10": {"on_each_member's_sign": {"agree": 3, "disagree": 0}, "on_each_pair's_order": {"agree": 3, "disagree": 0}, "mean_difference": -1.1, "mean_absolute_difference_as_percent_of_the_mean_size": 34.0, "mean_absolute_difference_in_changes_between_members_as_percent_of_their_mean_size": 45.1}}}, {"quantity": "the reaction energy, to the product in the gas, in eV", "methods_and_checks": ["Plane-wave PAW DFT on slabs in the DFT code, with no zero-point terms. A learned potential proposed the structures, r²SCAN+rVV10 converged them, and any other method is a single point on those. This sort of step hasn't been checked against measurements. In a related check of 14 measured bonds of H, O, Cl and I atoms to metals, r²SCAN+rVV10 overbound by a mean 12% (28% in the four with a halogen), where RPBE erred by 5%. RPBE has no dispersion term, so can put a state that dispersion binds, as it does a large adsorbed molecule, far too high. The methods' agreement is therefore also counted without it."], "members": [{"member": "0", "note": "Its own record lists a doubt.", "r²SCAN+rVV10": 3.21, "rev-vdW-DF2": 2.76, "RPBE": 1.93}, {"member": "1", "note": "Its own record lists a doubt.", "r²SCAN+rVV10": 3.95, "rev-vdW-DF2": 3.68, "RPBE": 2.78}, {"member": "2", "note": "Its own record lists a doubt.", "r²SCAN+rVV10": 2.67, "rev-vdW-DF2": 2.4, "RPBE": 1.23}], "agreement": {"margin": 0.03, "all methods but RPBE": {"on_each_member's_sign": {"agree": 3, "disagree": 0}, "on_each_pair's_order": {"agree": 3, "disagree": 0}}, "all methods": {"on_each_member's_sign": {"agree": 3, "disagree": 0}, "on_each_pair's_order": {"agree": 3, "disagree": 0}}, "rev-vdW-DF2 against r²SCAN+rVV10": {"on_each_member's_sign": {"agree": 3, "disagree": 0}, "on_each_pair's_order": {"agree": 3, "disagree": 0}, "mean_difference": -0.33, "mean_absolute_difference_as_percent_of_the_mean_size": 10.1, "mean_absolute_difference_in_changes_between_members_as_percent_of_their_mean_size": 14.1}, "RPBE against r²SCAN+rVV10": {"on_each_member's_sign": {"agree": 3, "disagree": 0}, "on_each_pair's_order": {"agree": 3, "disagree": 0}, "mean_difference": -1.3, "mean_absolute_difference_as_percent_of_the_mean_size": 39.6, "mean_absolute_difference_in_changes_between_members_as_percent_of_their_mean_size": 21.1}}}]}